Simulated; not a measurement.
{"formula": "Mg3As2", "space_group": "Ia-3", "property": "effective masses", "method": {"name": "r²SCAN without spin–orbit coupling or phonons, as the bare bands' conductivity masses, averaged over each edge's carriers at 300 K", "program": "The DFT code and BoltzTraP2 26.3.1", "known_error": "In our tests against HSE06 with spin–orbit coupling, r²SCAN's mean masses were 8% off for the electrons of 12 semiconductors and 13% off for the holes of nine, which were mostly too light."}, "notes": ["The distance to the next band is the least at one k-point, among the states within 0.1 eV of the edge.", "Spin–orbit coupling splits a degenerate valence top, and in our tests on nine cubic crystals made the holes' density-of-states mass 1.8 times lighter.", "The remaining notes are on the crystal's structure and ground state.", "The gap in r²SCAN is typically 20 to 30% too narrow, by our tests."], "structure": {"cell": {"a": 12.362}, "sites": [["Mg", "48e", 0.105, 0.1357, 0.6295], ["As", "8a", 0, 0, 0], ["As", "24d", 0.2722, 0, 0.25]], "relaxed_in": "r²SCAN", "starting_structure": "a calculated one from the Materials Project"}, "values": {"electron_mass_mₑ": 0.33, "electron_density_of_states_mass_mₑ": 0.51, "effective_density_of_conduction_states_at_300_K_per_cm3": 9.2e+18, "conduction_bottom_at": "Γ", "distance_to_the_next_conduction_band_eV": 0.0, "hole_mass_mₑ": 1.1, "hole_density_of_states_mass_mₑ": 3.8, "effective_density_of_valence_states_at_300_K_per_cm3": 1.8e+20, "valence_top_at": "Γ", "distance_to_the_next_valence_band_eV": 0.0}, "ground_state": {"method": "r²SCAN", "program": "dft", "energy_above_hull_meV_per_atom": 0, "magnetic_order": "none"}, "notes_on_the_results": {"notes": ["Two bands meet at the conduction bottom.", "Three bands meet at the valence top."]}, "run_times": {"this_property": ["r²SCAN single point with band energies, 6 runs (40 atoms, 3×3×3 k-mesh): from 14 s (bands at 8 k-points) to 2.9 min (bands at 320 k-points) on 16 vCPUs (AMD EPYC), summing to 9.5 min.", "r²SCAN single point with band energies (40 atoms, 3×3×3 k-mesh, bands at 1 k-point): 24 s on 4 vCPUs (AMD EPYC).", "BoltzTraP2, band interpolation and Boltzmann transport (40 atoms, 12 bands, 465 irreducible k-points): 5 s on 4 vCPUs (Intel Xeon).", "Together these used 2.6 vCPU-hours."]}}